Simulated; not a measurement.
{"material": "amorphous SiO₂/largely crystalline HfO₂ with an oxide layer of 75% Al and 25% Ga", "family": "dipole layers between amorphous silica and largely crystalline hafnia", "design": {"dopant": "Ga", "codopant": "Al", "share": 75}, "added_cations_1e14_per_cm2": {"Al": 5.44, "Ga": 1.81}, "method": "Learned potentials made this structure. NEP89 quenched the two films, and PET-MAD relaxed them, and then, with every mass set to 25 u, melted the middle of the stack at 5000 K, held it at 3200 K for 4.5 ps, cooled it to 1400 K in 9 ps and then to 100 K, and relaxed it. r²SCAN at 500 eV (PAW, Γ point, dipole correction) then relaxed it for up to 12 steps, towards 0.12 eV/Å. Atoms tagged 0 stayed where the potentials put them, and those tagged 2 moved as one body. The undoped stacks' and crystalline oxides' values were calculated beforehand in the DFT code, with the same PAW files. A threshold shift is the vacuum step of a blank, which is the same stack with a layer of HfO₂, less this stack's.", "check_against_measurements": "This method missed its check: for six elements, differences between mean shifts were 0.32 V off, where 0.25 was allowed and predicting no change gives 0.44. That supports a large change's direction, and not its size. The other quantities are unchecked. Measured with Al alone, in other stacks: +40 mV for each 10¹⁴/cm² (Suarez-Segovia et al., IEEE Electron Device Letters), and +0.12 V for 0.56 nm of its oxide (Zheng et al., IEEE Transactions on Electron Devices, 2022). No measured shift was compared for Ga.", "limits": "There is no silicon channel, gate metal or fixed charge, and the layer was put at the interface by hand. The potentials have no explicit long-range electrostatics. PET-MAD's energies favour large dipoles more than r²SCAN's do, so it probably exaggerates differences between layers. The slab's free faces can set its gap. The melt's height is fixed by an assumed volume for each oxide, which the added thickness mostly repeats.", "note": "This is one small glass. Its step scatters from glass to glass by 0.6 to 1.2 V, depending on the layer, so only the mean of many is a prediction. A state's shares are as the DFT code divides it among the atoms, and another division would give other shares.", "zero_of_the_shifts": "The blank only adds HfO₂ to HfO₂, which should shift nothing, yet its vacuum step lies 0.26 ± 0.05 V from that of the stack with no layer, for an unknown cause. So the zero of these shifts is unsure by about that much, and those from the blank were mostly more negative than the measured ones.", "threshold_shift_of_all_cells_V": {"mean": 0.193, "standard_error": 0.076, "cells": 128, "mean_from_the_stack_with_no_layer": 0.458}, "r2SCAN": {"vacuum_step_hafnia_less_silica_eV": -0.555, "slab_gap_eV": 4.438, "highest_filled_state_shares": {"O": 0.96, "Si": 0.0, "Hf": 0.04, "Al": 0.0, "Ga": 0.0}, "lowest_empty_state_shares": {"O": 0.5, "Si": 0.03, "Hf": 0.41, "Al": 0.02, "Ga": 0.05}, "threshold_shift_V": -0.828, "largest_force_left_eV_per_angstrom": 0.089, "dopants": {"Al": {"effective_coordination_number": 4.01, "oxygen_bond_angstrom": 1.78, "share_of_its_oxygens_on_Si": 0.38, "share_of_its_oxygens_on_Hf": 0.62}, "Ga": {"effective_coordination_number": 4.28, "oxygen_bond_angstrom": 1.883, "share_of_its_oxygens_on_Si": 0.11, "share_of_its_oxygens_on_Hf": 0.89}}, "Si_O_Si_bridges": 43, "oxygens_on_one_Si": 9, "O_O_bonds": 0}, "structure_from_the_learned_potentials": {"cell_angstrom": [10.5, 10.5, 29.0], "elements": "O O O O O O O O Si O Si O O O Si O Si O O Si O Si O O Si Si Si O O O Si O O O Si O Si O O O Si O O O O O O O O Si Si Si Si O Si O O O O Si O O Si O Si O Si O O O Si Si Hf O O Hf Hf O O O O Hf O O O O O Hf O Hf O O O O Hf O O Hf O Hf O Hf O O O O O O Hf O O O O Hf Hf Hf O Hf O O Hf O O O Hf O Hf O O O Hf Hf O O Hf O Hf O O O Hf O Hf O Al O O O Al Ga O Ga O O Al O O O O O O Al Al Al", "tags": "00101010110110110010100000011110010101010110100010100010111100111010101121212222121221211112112121121212221122221211212211212212212211211112121111111111111111111111", "positions_angstrom": [[5.346, 7.885, 5.802], [6.791, 5.822, 6.202], [8.358, 9.66, 10.341], [0.037, 2.566, 7.018], [6.142, 6.187, 12.164], [3.437, 4.273, 8.436], [8.769, 5.684, 12.229], [1.665, 0.792, 6.049], [3.615, 9.104, 11.404], [6.08, 0.456, 10.335], [1.586, 2.216, 6.812], [7.288, 4.816, 10.251], [10.114, 8.096, 11.307], [2.336, 8.826, 7.548], [7.626, 0.539, 9.848], [1.971, 3.312, 10.542], [7.77, 0.373, 6.65], [4.191, 5.452, 6.178], [6.998, 3.849, 12.756], [1.474, 7.513, 8.024], [5.603, 1.741, 12.486], [8.383, 5.905, 6.472], [7.542, 0.557, 8.246], [5.347, 9.317, 7.998], [9.937, 8.491, 6.262], [5.214, 8.133, 9.113], [2.143, 9.734, 6.187], [2.299, 2.986, 13.349], [4.855, 8.552, 12.299], [3.874, 8.487, 9.929], [8.942, 9.085, 11.714], [5.153, 6.782, 8.197], [8.458, 3.424, 8.337], [3.504, 5.688, 14.453], [2.932, 2.97, 9.252], [3.688, 0.218, 11.445], [5.375, 6.476, 6.6], [7.633, 8.321, 12.538], [8.534, 5.994, 8.097], [2.186, 8.507, 11.868], [9.028, 3.075, 6.839], [5.928, 5.157, 15.731], [9.914, 4.967, 10.018], [8.937, 9.77, 6.351], [0.966, 6.078, 11.883], [9.098, 7.178, 5.725], [3.725, 9.862, 5.746], [1.899, 6.135, 7.245], [8.458, 1.678, 10.631], [8.52, 4.809, 9.207], [6.167, 7.757, 11.842], [2.922, 4.879, 7.006], [5.168, 9.394, 6.369], [10.449, 7.977, 7.716], [7.515, 8.142, 14.423], [0.84, 8.941, 5.483], [6.367, 7.932, 10.236], [10.491, 3.707, 12.259], [5.984, 7.713, 14.422], [1.381, 2.831, 12.001], [6.382, 10.398, 5.936], [2.355, 1.893, 8.198], [1.118, 7.522, 11.152], [4.259, 2.352, 10.053], [6.785, 2.398, 13.399], [8.192, 1.866, 6.142], [4.896, 1.265, 11.08], [2.261, 3.598, 6.214], [1.526, 7.273, 9.616], [8.988, 4.465, 5.987], [10.169, 5.146, 11.61], [7.296, 5.104, 11.848], [3.824, 2.403, 23.092], [9.441, 10.222, 12.725], [2.535, 4.156, 23.462], [8.206, 9.563, 19.294], [1.159, 4.154, 21.992], [0.036, 9.405, 21.696], [7.816, 5.898, 21.502], [7.811, 9.4, 21.501], [3.503, 3.055, 15.673], [3.821, 9.403, 23.093], [6.658, 4.274, 19.927], [5.29, 5.904, 21.694], [4.975, 7.653, 23.513], [9.06, 4.176, 19.022], [2.562, 9.403, 21.51], [5.581, 7.862, 18.202], [6.431, 2.443, 14.961], [0.003, 4.455, 17.191], [8.672, 4.116, 16.119], [7.78, 7.652, 23.454], [8.805, 1.298, 16.234], [2.059, 1.011, 17.223], [1.158, 7.656, 21.994], [1.386, 7.682, 19.869], [2.53, 0.653, 23.464], [2.743, 9.377, 19.414], [9.367, 6.242, 17.463], [3.826, 5.903, 23.09], [8.988, 1.006, 19.013], [6.41, 4.154, 21.987], [6.517, 0.76, 19.756], [10.221, 7.656, 23.517], [4.977, 4.153, 23.515], [2.532, 7.656, 23.466], [4.406, 9.789, 17.971], [1.892, 4.084, 19.874], [9.069, 9.403, 23.085], [2.566, 5.907, 21.509], [0.039, 2.405, 21.696], [5.285, 9.405, 21.697], [6.718, 2.786, 17.59], [9.071, 2.404, 23.086], [4.918, 3.755, 16.96], [2.273, 1.339, 15.295], [4.972, 0.654, 23.517], [2.341, 2.165, 19.235], [7.779, 0.656, 23.45], [10.219, 0.654, 23.514], [0.172, 7.644, 18.196], [6.963, 9.243, 17.87], [7.782, 4.156, 23.463], [6.632, 7.608, 19.93], [6.402, 0.655, 21.985], [7.813, 2.412, 21.502], [10.438, 0.814, 17.485], [0.042, 5.906, 21.701], [10.224, 4.152, 23.516], [1.199, 0.503, 19.701], [1.156, 0.654, 21.992], [9.071, 5.902, 23.088], [4.228, 2.299, 18.275], [1.894, 8.778, 17.563], [6.405, 7.655, 21.984], [4.085, 5.053, 18.141], [2.735, 5.876, 19.345], [9.182, 7.688, 19.603], [8.399, 6.931, 14.951], [2.564, 2.401, 21.51], [8.014, 5.947, 19.378], [5.287, 2.405, 21.697], [7.783, 2.663, 19.39], [8.345, 1.741, 13.448], [2.568, 4.275, 14.665], [3.672, 0.607, 19.961], [4.388, 7.562, 16.474], [8.02, 9.576, 14.84], [7.716, 2.638, 16.142], [7.75, 5.749, 16.188], [0.369, 0.64, 15.185], [3.365, 9.098, 16.458], [1.065, 4.238, 15.565], [1.325, 5.904, 17.914], [4.995, 0.788, 18.84], [0.712, 1.384, 11.911], [6.836, 6.289, 17.768], [9.778, 9.425, 17.823], [3.917, 7.646, 19.415], [3.294, 10.229, 15.068], [0.536, 2.711, 18.048], [9.122, 0.416, 14.637], [9.472, 1.42, 12.019], [4.878, 6.487, 15.109]]}, "structure_after_r2SCAN": {"cell_angstrom": [10.5, 10.5, 29.0], "elements": "O O O O O O O O Si O Si O O O Si O Si O O Si O Si O O Si Si Si O O O Si O O O Si O Si O O O Si O O O O O O O O Si Si Si Si O Si O O O O Si O O Si O Si O Si O O O Si Si Hf O O Hf Hf O O O O Hf O O O O O Hf O Hf O O O O Hf O O Hf O Hf O Hf O O O O O O Hf O O O O Hf Hf Hf O Hf O O Hf O O O Hf O Hf O O O Hf Hf O O Hf O Hf O O O Hf O Hf O Al O O O Al Ga O Ga O O Al O O O O O O Al Al Al", "tags": "00101010110110110010100000011110010101010110100010100010111100111010101121212222121221211112112121121212221122221211212211212212212211211112121111111111111111111111", "positions_angstrom": [[5.346, 7.885, 5.802], [6.791, 5.822, 6.202], [8.334, 9.66, 10.294], [0.037, 2.566, 7.018], [6.067, 6.188, 12.122], [3.437, 4.273, 8.436], [8.684, 5.626, 12.245], [1.665, 0.792, 6.049], [3.527, 9.089, 11.329], [6.008, 0.386, 10.27], [1.586, 2.216, 6.812], [7.256, 4.846, 10.201], [10.041, 8.066, 11.286], [2.336, 8.826, 7.548], [7.564, 0.524, 9.836], [1.94, 3.325, 10.502], [7.77, 0.373, 6.65], [4.191, 5.452, 6.178], [6.833, 3.808, 12.617], [1.474, 7.513, 8.024], [5.516, 1.647, 12.415], [8.383, 5.905, 6.472], [7.542, 0.557, 8.246], [5.347, 9.317, 7.998], [9.937, 8.491, 6.262], [5.214, 8.133, 9.113], [2.143, 9.734, 6.187], [2.2, 2.94, 13.262], [4.762, 8.577, 12.241], [3.83, 8.44, 9.878], [8.894, 9.092, 11.675], [5.153, 6.782, 8.197], [8.458, 3.424, 8.337], [3.334, 5.75, 14.169], [2.932, 2.97, 9.252], [3.584, 0.201, 11.314], [5.375, 6.476, 6.6], [7.574, 8.349, 12.487], [8.534, 5.994, 8.097], [2.108, 8.499, 11.824], [9.028, 3.075, 6.839], [5.736, 5.199, 15.47], [9.892, 4.967, 10.038], [8.937, 9.77, 6.351], [0.887, 6.061, 11.914], [9.098, 7.178, 5.725], [3.725, 9.862, 5.746], [1.899, 6.135, 7.245], [8.341, 1.693, 10.615], [8.52, 4.809, 9.207], [6.092, 7.77, 11.859], [2.922, 4.879, 7.006], [5.168, 9.394, 6.369], [10.449, 7.977, 7.716], [7.408, 8.204, 14.335], [0.84, 8.941, 5.483], [6.336, 7.946, 10.252], [10.411, 3.653, 12.223], [5.885, 7.742, 14.256], [1.301, 2.791, 11.909], [6.382, 10.398, 5.936], [2.355, 1.893, 8.198], [1.046, 7.488, 11.142], [4.254, 2.356, 10.024], [6.674, 2.369, 13.289], [8.192, 1.866, 6.142], [4.832, 1.209, 11.007], [2.261, 3.598, 6.214], [1.477, 7.234, 9.613], [8.988, 4.465, 5.987], [10.096, 5.122, 11.639], [7.207, 5.096, 11.8], [3.528, 2.473, 22.826], [9.375, 10.239, 12.676], [2.239, 4.226, 23.196], [7.902, 9.606, 19.034], [0.862, 4.225, 21.727], [-0.26, 9.476, 21.43], [7.52, 5.968, 21.236], [7.514, 9.47, 21.235], [3.374, 3.174, 15.539], [3.524, 9.473, 22.827], [6.407, 4.332, 19.659], [4.993, 5.974, 21.429], [4.678, 7.723, 23.248], [8.852, 4.237, 18.833], [2.266, 9.474, 21.244], [5.306, 7.891, 17.952], [6.275, 2.423, 14.827], [-0.195, 4.507, 16.965], [8.493, 4.162, 15.881], [7.484, 7.722, 23.188], [8.66, 1.358, 16.121], [1.932, 1.145, 17.063], [0.861, 7.726, 21.728], [1.112, 7.762, 19.596], [2.233, 0.724, 23.198], [2.479, 9.454, 19.156], [9.107, 6.262, 17.271], [3.53, 5.973, 22.824], [8.76, 1.04, 18.839], [6.113, 4.225, 21.722], [6.258, 0.792, 19.499], [9.925, 7.726, 23.252], [4.68, 4.224, 23.249], [2.236, 7.726, 23.2], [4.149, 9.849, 17.729], [1.641, 4.173, 19.59], [8.773, 9.473, 22.819], [2.27, 5.977, 21.243], [-0.258, 2.476, 21.43], [4.989, 9.476, 21.432], [6.555, 2.877, 17.39], [8.775, 2.475, 22.82], [4.767, 3.867, 16.826], [2.11, 1.454, 15.13], [4.676, 0.725, 23.251], [2.134, 2.261, 18.994], [7.483, 0.726, 23.184], [9.923, 0.724, 23.248], [-0.12, 7.714, 17.949], [6.688, 9.262, 17.588], [7.486, 4.227, 23.197], [6.361, 7.685, 19.663], [6.106, 0.725, 21.719], [7.516, 2.482, 21.236], [10.296, 0.827, 17.383], [-0.255, 5.976, 21.435], [9.927, 4.223, 23.25], [0.928, 0.577, 19.403], [0.859, 0.725, 21.726], [8.774, 5.972, 22.822], [4.054, 2.417, 18.116], [1.602, 8.918, 17.287], [6.109, 7.725, 21.718], [3.871, 5.203, 17.917], [2.461, 5.972, 19.088], [8.913, 7.747, 19.366], [8.294, 6.988, 14.823], [2.268, 2.471, 21.244], [7.756, 5.991, 19.137], [4.99, 2.476, 21.431], [7.594, 2.718, 19.168], [8.249, 1.762, 13.363], [2.437, 4.337, 14.501], [3.411, 0.672, 19.719], [4.132, 7.63, 16.19], [7.871, 9.643, 14.752], [7.564, 2.674, 15.973], [7.543, 5.778, 15.979], [0.231, 0.702, 15.044], [3.122, 9.176, 16.213], [0.915, 4.257, 15.362], [1.087, 6.007, 17.628], [4.737, 0.843, 18.604], [0.627, 1.358, 11.743], [6.571, 6.314, 17.526], [9.475, 9.472, 17.574], [3.64, 7.732, 19.162], [3.108, 10.344, 14.851], [0.3, 2.774, 17.819], [8.996, 0.459, 14.572], [9.397, 1.434, 11.966], [4.691, 6.54, 14.874]]}, "run_times": ["melt and quench of 2 cells with the learned potential PET-MAD, 64 runs (164 atoms): 2,020 to 6,448 s each on 4 vCPUs (AMD EPYC, Intel Xeon).", "r²SCAN relaxation, 128 runs (164 atoms): 102 to 666 s each on 16 vCPUs (AMD EPYC, Intel Xeon).", "HSE06 single point, 4 runs (164 atoms): 408 to 1,128 s each on 16 vCPUs (AMD EPYC, Intel Xeon)."]}